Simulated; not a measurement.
{"formula": "LaAu3In", "space_group": "Cmcm", "property": "Mössbauer parameters", "of": {"nucleus": "197Au"}, "method": {"name": "r²SCAN", "program": "dft", "known_error": "Those of linear gold(I) were 11 to 38% too small, and those of square-planar gold(III) up to 1.9 mm/s off, most of all where the measured one is near zero."}, "notes": ["Spin–orbit coupling is left out, which can move the gradients at and beside Au and In. In our tests it moved some heavy elements' by next to nothing, and Bi's in Bi₂Se₃ by over half.", "Where the asymmetry is near 1, the signs and Vzz's axis say little.", "The line was fitted to shifts from −1.47 to +2.45 mm/s, so one outside that range may be further off."], "structure": {"cell": {"a": 3.811, "b": 27.567, "c": 4.422}, "sites": [["La", "4c", 0, 0.0788, 0.25], ["Au", "4c", 0, 0.3715, 0.25], ["Au", "4c", 0, 0.4709, 0.25], ["Au", "4c", 0, 0.6921, 0.25], ["In", "4c", 0, 0.7918, 0.25]], "relaxed_in": "r²SCAN", "starting_structure": "a calculated one from the Alexandria database"}, "values": {"sites": {"Au1": {"isomer_shift_mm_per_s": null, "quadrupole_splitting_mm_per_s": 3.19, "Vzz_1e21_V_per_m2": 26.2, "asymmetry": 0.97}, "Au2": {"isomer_shift_mm_per_s": null, "quadrupole_splitting_mm_per_s": 4.31, "Vzz_1e21_V_per_m2": 37.5, "asymmetry": 0.73, "Vzz_axis": "along a"}, "Au3": {"isomer_shift_mm_per_s": null, "quadrupole_splitting_mm_per_s": 2.14, "Vzz_1e21_V_per_m2": 19.9, "asymmetry": 0.29, "Vzz_axis": "along a"}}}, "ground_state": {"method": "r²SCAN", "program": "dft", "energy_above_hull_meV_per_atom": 57, "magnetic_order": "none"}, "notes_on_the_results": {"notes": ["The parameters are for atoms at rest. Velocities are for the γ ray of 77.3 keV. The splitting has the sign of eQVzz, for the ground level's tabulated quadrupole moment Q of +547 mb (Stone, IAEA, INDC(NDS)-0833, 2021). A site's number counts its element's sites in the structure's order.", "At Au1 the isomer shift comes out as +4.69 mm/s.", "At Au1 the asymmetry is so near 1 that the quadrupole splitting and Vzz have no sign.", "At Au2 the isomer shift comes out as +4.93 mm/s.", "At Au3 the isomer shift comes out as +3.80 mm/s.", "By Löwdin's projections in the DFT code, Au1's d orbitals hold 9.63 electrons, and dxy + dx²−y² − (dxz + dyz)/2 − dz² is −0.01, with z along the axis of Vzz; Au2's d orbitals hold 9.64 electrons, and dxy + dx²−y² − (dxz + dyz)/2 − dz² is −0.02, with z along the axis of Vzz; Au3's d orbitals hold 9.67 electrons, and dxy + dx²−y² − (dxz + dyz)/2 − dz² is −0.02, with z along the axis of Vzz. These counts move charge from anions to cations, so they compare only between sites with like neighbours, and to about 0.03 electron. A positive imbalance makes Vzz more positive, but uneven p orbitals, which aren't counted, often outweigh it.", "The isomer shift is against a source in Pt, from the density at the nucleus by a straight line that is fitted to the measured shifts of 12 sites. It misses those by nearly a fifth of their range, so the shift isn't given as a value."]}, "run_times": {"this_property": ["r²SCAN single point with electric field gradients (10 atoms, 2,375 k-points): 80 s on 16 vCPUs (Intel Xeon).", "r²SCAN single point with electric field gradients on a coarser k-mesh as a check (10 atoms, 960 k-points): 2.2 min on 4 vCPUs (Intel Xeon).", "r²SCAN single point (10 atoms, 495 k-points): 10 s on 16 vCPUs (AMD EPYC).", "Together these used 33 vCPU-minutes."]}}